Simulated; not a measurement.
{"formula": "Sr(NO3)2", "space_group": "Pa-3", "property": "point defect", "of": {"defect": "interstitial O"}, "method": {"name": "HSE06 supercell at one k-point, with the atoms held where r²SCAN left them after a search in PBEsol, and corrected for its size", "program": "VASP 6.6.1, with our DFT code for the band gap and the permittivities, and pydefect 0.10.1 for the correction"}, "notes": ["Each charge's spin was chosen at a k-point that splits degenerate levels, and in PBEsol unless another came close there, so a higher one may be the true one. Only its likeliest places were calculated, so a lower one may have been missed. Only the nearest neighbours are listed, so longer bonds may be left out.", "The remaining notes are on the crystal's structure and ground state.", "The gap in r²SCAN is typically 20 to 30% too narrow, by our tests."], "caution": "Some of these results are doubtful; see the notes after them.", "structure": {"cell": {"a": 7.767}, "sites": [["Sr", "4a", 0, 0, 0], ["N", "8c", 0.3412, 0.3412, 0.3412], ["O", "24d", 0.0273, 0.7296, 0.7806]], "relaxed_in": "r²SCAN", "starting_structure": "a measured one from the Crystallography Open Database"}, "values": {"host_band_gap_eV": 5.88, "stable_charges": [1, 0, -1, -2], "transition_levels": [{"charges": "+1/0", "above_valence_band_eV": 1.55, "below_conduction_band_eV": 4.33}, {"charges": "0/-1", "above_valence_band_eV": 3.75, "below_conduction_band_eV": 2.13}, {"charges": "-1/-2", "above_valence_band_eV": 4.37, "below_conduction_band_eV": 1.51}]}, "ground_state": {"method": "r²SCAN", "program": "our DFT code", "energy_above_hull_meV_per_atom": 0, "magnetic_order": "none"}, "notes_on_the_results": {"notes": ["Charges from +2 to −2 were calculated, in a supercell of 72 atoms whose images lie 11.0 Å apart. There, at one mean-value k-point, away from Γ, VASP relaxed 16 defect structures with PBEsol, and then, with r²SCAN, the best at each charge that the defect held. A relaxation stops, often at its first step in the second functional, once it is predicted to gain under 4 meV more in the first or 8 meV in the second, and that gain is counted. One that runs out of steps may have up to 50 meV left. The size correction (after Kumagai and Oba) uses a static permittivity of 5.6.", "VASP then ran HSE06 on five of the defect's structures and on the perfect cell, with the atoms held. Those are the states that were stable in r²SCAN or might become so, and the hybrid hasn't tested any other charge. The valence-band top is the perfect cell's highest level, moved by r²SCAN's step from its k-point to the true top, and the gap of 5.9 eV is HSE06's by our DFT code.", "As the Fermi level rises through the gap, the defect's charge goes from +1 to 0, then −1, then −2. (+1/0) lies 1.55 eV above the valence-band top and 4.33 eV below the conduction-band bottom. (0/−1) lies 3.75 eV above the valence-band top and 2.13 eV below the conduction-band bottom. (−1/−2) lies 4.37 eV above the valence-band top and 1.51 eV below the conduction-band bottom.", "Counting from the valence-band top, the study from r²SCAN's energies, in the same gap, has (+1/0) at 1.74 eV; (0/−1) at 3.71 eV; (−1/−2) at 4.32 eV.", "At a charge of −2, it has 1 N at 1.30 Å. At a charge of −1, with one unpaired electron and 95% of the atoms' spin on two O, it has 1 N at 1.38 Å. At a charge of 0, it has 1 O at 1.35 Å. At a charge of +1, with one unpaired electron and 88% of the atoms' spin on two O, it has 1 O at 1.26 Å.", "At a charge of +1, HSE06 leaves a force of 1.4 eV/Å, net of any in the perfect cell, on an atom, so that state might gain up to some tenths of an eV by relaxing.", "In the study in r²SCAN, the last electron at a charge of −2 is bound hardly more deeply, if at all, than one that traps itself in the perfect crystal, which gains 1.58 eV with its self-interaction avoided. So it may belong or pass to the host, and that charge may not be stable. HSE06 often makes so wide a gap too narrow, by a few tenths of an eV or, in the widest, by over 2 eV, so levels may lie further from one edge or both than is given, and one just inside the true gap may be missed."], "on_the_method": {"known_error": "This sort of defect wasn't checked systematically, but donors' levels deeper than 0.1 eV were 0.3 eV from measured ones on average, and anion vacancies' 0.5 eV."}}, "run_times": {"this_property": ["Our DFT code, r²SCAN single point (36 atoms, 3×3×3 k-mesh): 7 s on 4 vCPUs (Intel Xeon 6975P-C).", "Our DFT code, HSE06 single point (36 atoms, 3×3×3 k-mesh): 44 s on 16 vCPUs (AMD EPYC).", "Our DFT code, HSE06 single point with band energies (36 atoms, 3×3×3 k-mesh, bands at 1 k-point): 76 s on 16 vCPUs (AMD EPYC).", "Our DFT code, r²SCAN single point with band energies (36 atoms, 54 k-points, bands at 4 k-points): 16 s on 4 vCPUs (AMD EPYC).", "Our DFT code, r²SCAN DFPT Γ-point phonons, permittivity and Born charges with their ground state (36 atoms, 3×3×3 k-mesh, further k-points of its own for the field's response): 47 s on 16 vCPUs (AMD EPYC).", "pydefect, finite-size charge corrections, 19 runs: 2 to 4 s each on 4 vCPUs, summing to 44 s.", "Its runs, timed or not, include those on the perfect crystal, and the semilocal search for the defect's structures."]}}